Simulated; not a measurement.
{"formula": "Ni2V2O7", "space_group": "P2_1/c", "property": "lattice thermal conductivity", "of": {"temperature_K": 300}, "method": {"name": "the phonons' Boltzmann equation with three-phonon, four-phonon and isotope scattering but none by spins, and wave-like tunnelling between branches, on forces from r²SCAN+U", "program": "The DFT code, phono3py 4.13 and FourPhonon 1.3, with our own scripts for the force constants", "known_error": "In our test of r²SCAN near 300 K on 44 crystals that are bonded in three dimensions, it lay typically 13% above single crystals' measured values and 50% above polycrystals', and one in ten was off by a factor of 2. None of those was a metal or a magnet, or held hydrogen."}, "notes": ["The conductivity is a mean over directions, for the perfect lattice as it is at 0 K, whether or not that survives to this temperature.", "The force constants were fitted to the forces in 70 randomly displaced supercells, with Born charges found by perturbation theory with PBEsol+U, on the crystal as relaxed in that, with a U of 6.2 eV on Ni and 2.4 eV on V.", "The forces are those of the antiferromagnetic state that was calculated, at 0 K. Heat that the spins carry is left out, and so is their scattering of phonons. That scattering would lower the lattice's part, above all where the spins are disordered. In our test at 300 K, MnF₂, MnO and MnTe, and NiO and Fe₂O₃ with a U, came out at 0.7 to 1.4 times their measured conductivities, but Cr₂O₃ at 3.4 times.", "The strongest bonds set the cubic forces' share, which says little of a loosely held atom.", "The carriers' medians are weighted by the heat that each mode carries, and that of the free path needn't be the product of the other two. These medians follow whichever modes still carry the heat, so more scattering can raise them.", "Branches are counted from the lowest at each wavevector.", "The phonons' mesh has 125 wavevectors, and a listed mode's share of the heat is that of all its equivalent wavevectors together. The modes nearest Γ also stand for the longer waves that the mesh misses, so their shares, and those of the lowest frequencies, depend on the mesh.", "Tunnelling between branches is in the conductivity, and is left out of the shares of the heat and of the medians.", "An element's sites are numbered in the order in which the structure lists them.", "The heat capacity and the diffusivity too are the vibrations' alone.", "Wavevectors q are in the reciprocal axes of the conventional cell.", "The remaining notes are on the crystal's structure and ground state.", "In our tests on oxides of divalent Mn or Ni, the gap in r²SCAN with a U was mostly too narrow, by up to 1.8 eV.", "r²SCAN+U can choose the wrong magnetic order, or give one to a crystal that really has none."], "caution": "The crystal's structure or ground state is in some doubt; see the notes after the results.", "structure": {"cell": {"a": 6.533, "b": 8.295, "c": 9.361, "beta": 99.97}, "sites": [["Ni", "4e", 0.1463, 0.1215, 0.4633], ["Ni", "4e", 0.3035, 0.1127, 0.1792], ["V", "4e", 0.1942, 0.0191, 0.8128], ["V", "4e", 0.362, 0.7404, 0.0315], ["O", "4e", 0.0282, 0.0836, 0.2477], ["O", "4e", 0.1467, 0.6206, 0.9933], ["O", "4e", 0.1691, 0.1307, 0.9599], ["O", "4e", 0.2557, 0.1416, 0.6813], ["O", "4e", 0.3207, 0.6256, 0.6519], ["O", "4e", 0.3961, 0.6305, 0.3763], ["O", "4e", 0.4272, 0.1262, 0.3949]], "relaxed_in": "r²SCAN+U (U = 2.4 eV on Ni and 1 eV on V)", "starting_structure": "a measured one from the Crystallography Open Database"}, "values": {"conductivity_W_per_m_K": 8.4, "conductivity_by_axis_W_per_m_K": {"a": 7.7, "b": 8.8, "c": 8.4}, "principal_conductivities_W_per_m_K": [7.5, 8.8, 8.8], "isotopically_pure_conductivity_W_per_m_K": 8.4, "conductivity_in_100_nm_grains_W_per_m_K": 4.8, "conductivity_by_axis_within_one_100_nm_grain_W_per_m_K": {"a": 4.6, "b": 5.0, "c": 4.6}, "frequency_below_which_heat_is_carried_in_100_nm_grains_cm-1": {"50%": 81, "90%": 159}, "percent_of_heat_by_the_lowest_three_branches_in_100_nm_grains": 63, "lattice_thermal_diffusivity_mm2_per_s": 3.2, "isochoric_heat_capacity_MJ_per_m3_K": 2.66, "heat_carriers": {"median_free_path_nm": 71, "median_speed_km_per_s": 3.4, "median_lifetime_ps": 15, "percent_of_heat_capacity_that_carries_half_the_heat": 0.58}, "frequency_below_which_heat_is_carried_cm-1": {"50%": 67, "90%": 118}, "percent_of_heat_by_frequency_cm-1": {"0 to 40": 25, "40 to 60": 22, "60 to 80": 19, "80 to 100": 16, "100 to 120": 9, "120 to 140": 3, "140 to 160": 2, "160 to 180": 1, "over 180": 4}, "percent_of_heat_by_branch": {"1": 28, "2": 31, "3": 18, "4": 6, "5": 5, "6": 2, "7 to 132": 11}, "modes_that_carry_the_most_heat": [{"branch": 1, "at": "q = (0, 0, 1/5)", "equivalent_wavevectors": 2, "frequency_cm-1": 24, "speed_km_per_s": 3.4, "lifetime_ps": 160, "percent_of_heat": 4.3}, {"branch": 2, "at": "q = (0, 1/5, 0)", "equivalent_wavevectors": 2, "frequency_cm-1": 31, "speed_km_per_s": 3.8, "lifetime_ps": 100, "percent_of_heat": 4.2}, {"branch": 2, "at": "q = (0, 0, 1/5)", "equivalent_wavevectors": 2, "frequency_cm-1": 28, "speed_km_per_s": 3.8, "lifetime_ps": 120, "percent_of_heat": 4.0}, {"branch": 1, "at": "q = (0, 1/5, 0)", "equivalent_wavevectors": 2, "frequency_cm-1": 29, "speed_km_per_s": 3.6, "lifetime_ps": 98, "percent_of_heat": 3.6}, {"branch": 2, "at": "q = (1/5, 0, 0)", "equivalent_wavevectors": 2, "frequency_cm-1": 37, "speed_km_per_s": 3.5, "lifetime_ps": 75, "percent_of_heat": 3.6}, {"branch": 3, "at": "q = (0, 1/5, 1/5)", "equivalent_wavevectors": 4, "frequency_cm-1": 72, "speed_km_per_s": 6.2, "lifetime_ps": 15, "percent_of_heat": 2.8}, {"branch": 3, "at": "q = (0, 1/5, 0)", "equivalent_wavevectors": 2, "frequency_cm-1": 53, "speed_km_per_s": 6.4, "lifetime_ps": 22, "percent_of_heat": 2.5}, {"branch": 3, "at": "q = (1/5, 1/5, 0)", "equivalent_wavevectors": 4, "frequency_cm-1": 84, "speed_km_per_s": 5.8, "lifetime_ps": 12, "percent_of_heat": 2.3}], "heat_capacity_weighted_anharmonic_linewidth_percent_of_frequency": 1.5, "cubic_forces_at_classical_thermal_displacements_percent_of_harmonic": 15, "four_phonon_percent_of_heat_carrying_phonons_scattering": 4, "tunnelling_percent_of_conductivity": 6}, "ground_state": {"method": "r²SCAN+U", "program": "dft", "energy_above_hull_meV_per_atom": 0, "magnetic_order": "antiferromagnetic", "kind_of_order_is_decided_in_this_method": false}, "notes_on_the_results": {"notes": ["The direction of the lowest principal value lies 24° from a.", "The conductivity would be 4% higher without four-phonon scattering, and unchanged in the relaxation-time approximation.", "Our own correction for the longest sound waves, which phono3py's mesh samples poorly, gives 18% of the conductivity.", "The grains' walls are taken to scatter every phonon. The conductivity in grains includes 0.49 W/(m K) of tunnelling, which was calculated again with the walls' scattering added to the modes' widths. The values by axis within one grain include tunnelling.", "Tunnelling isn't calculated again for the mean values without four-phonon scattering and with one isotope of each element, but is held at 0.48 W/(m K).", "By the fitted force constants, the lowest optical mode at Γ is 110 cm⁻¹, moving the atoms mostly along b, with 51% of its kinetic energy on Ni (34% on Ni1 and 16% on Ni2), 27% on O and 22% on V (16% on V2); and the lowest mode of the waves that double the cell, at q = (0, 0, 1/2), is 60 cm⁻¹, moving the atoms mostly along a, with 36% of its kinetic energy on Ni (18% on Ni2 and 18% on Ni1), 33% on O and 31% on V (16% on V1 and 15% on V2). A mode can be low because its atoms are heavy, so these shares needn't show which atom is held most loosely.", "A separate calculation of its harmonic spectrum, by frozen waves, found no imaginary mode at its own wavevectors.", "The remaining notes are on the crystal's structure and ground state.", "The magnetic order is undecided, since the lowest states are too close to rank with confidence."]}, "run_times": {"this_property": ["Drawing of randomly displaced supercells: 7 s on 4 vCPUs (Intel Xeon).", "r²SCAN+U single point (220 atoms, 4 k-points, spin-polarised): 8 s on one H100 GPU.", "r²SCAN+U single point, 73 runs (spin-polarised): from 28 s (132 atoms, 2 k-points) to 5.4 min (220 atoms, 4 k-points) on 16 vCPUs, summing to 2.5 h.", "PBEsol+U single point, 2 runs (44 atoms, spin-polarised): 92 s (24 k-points) and 3.2 min (72 k-points) on 4 vCPUs (Intel Xeon Platinum 8488C).", "PBEsol+U relaxation (44 atoms, 24 k-points, spin-polarised, 5 steps): 74 s on 4 vCPUs (AMD EPYC 9R05).", "PBEsol+U single point with band energies, 2 runs (44 atoms, 72 k-points, spin-polarised): 5 s (bands at 17 k-points) and 6 s (bands at 72 k-points) on one H100 GPU.", "PBEsol+U single point with band energies (44 atoms, 72 k-points, bands at 10 k-points, spin-polarised): 2.0 min on 4 vCPUs (AMD EPYC 9R45).", "PBEsol+U DFPT permittivity and Born charges with their ground state (44 atoms, 36 k-points, 4×4×4 k-mesh for the field's response in a reduced basis, spin-polarised): 15 min on 32 vCPUs (AMD EPYC).", "phono3py and FourPhonon, phonon Boltzmann transport with three-phonon scattering and randomly sampled four-phonon processes, after a fit of force constants to given forces (44 atoms, 125 three-phonon q-points): 20 min on 16 vCPUs (AMD EPYC).", "Together these used 55 vCPU-hours and 19 s of an H100."]}}